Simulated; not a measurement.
{"formula": "MgHf2Ru5B2", "space_group": "P4/mbm", "property": "electric field gradients and quadrupole couplings", "method": {"name": "r²SCAN", "program": "dft", "known_error": "In our tests on 74 crystals, 83 quadrupole couplings of various elements lay typically 10% from the measured ones, and within 25% four times in five, though small ones can be far off."}, "notes": ["The gradients are for atoms at rest. Vzz is the tensor's principal value of largest size. A coupling is the size of eQVzz/h, for the isotope's tabulated quadrupole moment Q (Stone, IAEA, INDC(NDS)-0833, 2021). A site's number counts its element's sites in the structure's order.", "Spin–orbit coupling is left out, which can move the gradients at and beside Hf. In our tests it moved some heavy elements' by next to nothing, and Bi's in Bi₂Se₃ by over half."], "caution": "Some of these results are doubtful; see the notes after them.", "structure": {"cell": {"a": 9.336, "c": 3.089}, "sites": [["Mg", "2a", 0, 0, 0], ["Hf", "4g", 0.1757, 0.6757, 0], ["Ru", "2c", 0, 0.5, 0.5], ["Ru", "8j", 0.0715, 0.2189, 0.5], ["B", "4g", 0.3747, 0.8747, 0]], "relaxed_in": "r²SCAN", "starting_structure": "a calculated one from the Alexandria database"}, "values": {"sites": {"Mg": {"Vzz_1e21_V_per_m2": -0.34, "asymmetry": 0.0, "isotope": "25Mg", "quadrupole_coupling_size_MHz": 1.63, "highest_NQR_line_MHz": 0.49}, "Hf": {"Vzz_1e21_V_per_m2": 8.56, "asymmetry": 0.51, "isotope": "177Hf", "quadrupole_coupling_size_MHz": 698, "highest_NQR_line_MHz": 145}, "Ru1": {"Vzz_1e21_V_per_m2": -7.66, "asymmetry": 0.01, "isotope": "101Ru", "quadrupole_coupling_size_MHz": 85.2, "highest_NQR_line_MHz": 25.5}, "Ru2": {"Vzz_1e21_V_per_m2": -1.54, "asymmetry": 0.94, "isotope": "101Ru", "quadrupole_coupling_size_MHz": 17.1, "highest_NQR_line_MHz": 4.56}, "B": {"Vzz_1e21_V_per_m2": 0.25, "asymmetry": 0.25, "Vzz_axis": "at right angles to c", "isotope": "11B", "quadrupole_coupling_size_MHz": 0.249, "highest_NQR_line_MHz": 0.126}}}, "ground_state": {"method": "r²SCAN", "program": "dft", "energy_above_hull_meV_per_atom": 29, "magnetic_order": "none"}, "notes_on_the_results": {"notes": ["By Löwdin's projections, B's p orbital along the axis of Vzz holds 0.88 electrons, and the two across it 0.87 each on average. These counts move charge from anions to cations, so they compare only between sites with like neighbours, and to about 0.03 electron. In our tests an imbalance of under 0.2 electron followed the gradient poorly.", "At Mg, Hf, Ru1 and Ru2, a coarser mesh of k-points may change the gradient by up to a quarter, or by 0.04 × 10²¹ V/m² where it is small.", "Where the asymmetry is near 1, Vzz's sign and axis say little."]}, "run_times": {"this_property": ["r²SCAN single point with electric field gradients, 2 runs (20 atoms): 25 s (324 k-points) and 30 s (700 k-points) on 16 vCPUs (Intel Xeon).", "r²SCAN single point (20 atoms, 324 k-points): 30 s on 16 vCPUs (Intel Xeon).", "Together these used 23 vCPU-minutes."]}}